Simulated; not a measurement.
{"formula": "Hf0.75Zr0.25SiO4", "space_group": "I4_1/amd", "property": "random alloy", "of": {"alloy": "Hf1-xZrxSiO4", "x": 0.25}, "method": {"name": "r²SCAN on a special quasirandom cell of 96 atoms, at 0 K and without the entropy of mixing; the gap is HSE06's without spin–orbit coupling, self-consistent on one k-point, plus what a dense mesh adds in the end members, and with degenerate band edges averaged", "program": "The DFT code, and icet 4.0 for the arrangement"}, "notes": ["In our tests two codes' mixing energies differed by up to 1.3 meV per atom, which here would be 0.04 eV in the interaction parameter.", "The cell holds only 4 Zr atoms, so it is a rough stand-in for a random alloy.", "The distances are means over each shared site's 8 nearest atoms.", "The formation energy is relative to hcp Hf, ω-Zr (lower in r²SCAN than its usual form), diamond Si and O₂ molecules.", "Our list of phases has no other structure of this formula, so none was compared.", "Coordinates of k are in the reciprocal axes of the conventional cell."], "caution": "Some of these results are doubtful; see the notes after them.", "values": {"band_gap_eV": 6.69, "band_gap_with_spin_orbit_eV": 6.68, "gap_type": null, "bowing_at_this_x_eV": null, "end_members_gaps_in_this_structure_eV": {"HfSiO4": 7.24, "ZrSiO4": 6.45}, "mixing_energy_meV_per_atom": 0.1, "interaction_parameter_eV_per_shared_site": 0.004, "formation_energy_eV_per_atom": -3.444, "density_g_per_cm3": 6.36, "volume_Å3_per_atom": 10.82, "volume_above_vegards_law_percent": 0.0, "mean_nearest_neighbour_distances_Å": {"Hf–O": 2.19, "Zr–O": 2.2}}, "structure": {"origin_choice": 2, "cell": {"a": 6.593, "c": 5.976}, "sites": [[{"Hf": 0.75, "Zr": 0.25}, "4a", 0, 0.75, 0.125], ["Si", "4b", 0, 0.25, 0.375], ["O", "16h", 0, 0.0655, 0.1951]], "relaxed_in": "r²SCAN", "starting_structure": "one between the relaxed HfSiO4 and ZrSiO4, both begun in the structure of HfSiO4, which is a measured one from the Crystallography Open Database"}, "ground_state": {"method": "r²SCAN", "program": "dft", "energy_above_hull_meV_per_atom": 0}, "notes_on_the_results": {"notes": ["The conduction bottom has only 50% of its weight at zone-boundary point k = (0.5, 0.5, 0), unlike an end member's, so the gap counts as neither direct nor indirect. It may be narrower in a larger cell.", "The bowing has no value, since a band edge is unlike the end members'. Taken as they stand, the gaps would give 2.06 eV.", "That figure is of the gap from Γ to zone-boundary point k = (0.5, 0.5, 0), which is 7.27 eV in HfSiO4 and 6.51 in ZrSiO4.", "The structure is the supercell's average, in HfSiO4's symmetry, and the atoms lie up to 0.01 Å from its sites. A learned potential took the relaxation's first steps, and DFT finished it."], "on_the_method": {"known_error": "In our tests on 19 crystals other than halides to which it gave over 6 eV, HSE06 missed the measured gap, mostly an edge of absorption, by 0.65 eV on average, and was usually too narrow."}}, "run_times": {"this_property": ["r²SCAN single point, 7 runs (12 atoms): from 2 s (45 k-points) to 11 s (4×4×4 k-mesh, spin-polarised) on 4 vCPUs (AMD EPYC), summing to 39 s.", "r²SCAN relaxation, 2 runs (12 atoms, 4×4×4 k-mesh): 7 s (4 steps) and 11 s (5 steps) on 4 vCPUs (AMD EPYC).", "r²SCAN relaxation (96 atoms, 2×2×2 k-mesh, 4 steps): 2.2 min on 16 vCPUs (AMD EPYC).", "r²SCAN single point with band energies, 9 runs (12 atoms): from 2 s (2×2×2 k-mesh, bands at 5 k-points) to 12 s (4×4×4 k-mesh, bands at 60 k-points) on 4 vCPUs, summing to 47 s.", "r²SCAN single point with band energies (96 atoms, 1 k-point, bands at 22 k-points): 3.0 min on 16 vCPUs (AMD EPYC).", "r²SCAN+SOC single point with band energies, 3 runs (12 atoms): from 12 s (2×2×2 k-mesh, bands at 5 k-points) to 20 s (45 k-points, bands at 11 k-points) on 4 vCPUs (AMD EPYC), summing to 48 s.", "The learned potential PET-MAD, first guess at the structure, which DFT may not use (12 atoms): 7 s on 4 vCPUs (AMD EPYC).", "The learned potential PET-MAD, relaxations of the shaken end members, with the choice of their supercell (96 atoms): 36 s on 4 vCPUs (AMD EPYC).", "HSE06 single point with band energies, 4 runs (12 atoms, bands at 5 k-points): from 14 s (2×2×2 k-mesh) to 42 s (45 k-points) on 16 vCPUs, summing to 97 s.", "icet and the learned potential PET-MAD, search for a special quasirandom structure, and its relaxation to start DFT from (96 atoms): 32 s on 4 vCPUs (AMD EPYC).", "HSE06 single point with unfolded bands (96 atoms, 1 k-point, bands at 5 k-points): 15 min on 16 vCPUs (AMD EPYC).", "Together these used 6.1 vCPU-hours.", "Of these, the runs added for a random alloy's supercell used 6.0 vCPU-hours.", "Its runs, timed or not, include those on its pure end members."]}}